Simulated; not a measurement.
{"formula": "Ti2Mn4Al3C3", "space_group": "C2/c", "property": "magnetic ground state among collinear orders", "method": {"name": "r²SCAN", "program": "dft", "known_error": "On metals of V to Ni other than oxides and halides in our tests, it told rightly whether a magnet has a net moment or is an antiferromagnet in 82 of 96, made strong magnets' net moments 14% too large on average, and gave moments to 13 of 22 that have no magnetic order. Its competing phases and elements may have used any of our builds. Put on one zero, their energies agreed within 0.13 meV per atom in nine of ten, but about one magnetic run in fifty ended in another state."}, "notes": ["The moments are spins alone, and a site's is that within a sphere whose radius is about 0.4 of its atom's shortest bond.", "A label such as Mn1 counts that element's sites, in the structure's order.", "Plain r²SCAN's moments in the antiferromagnetic metals that we tested were about right where the measured ones are large, but 1 to 2 μB too high where those are about 2 μB or less. Plain r²SCAN also gives moments, small or large, to many metals that have no magnetic order."], "caution": "Some of these results are doubtful; see the notes after them.", "values": {"magnetic_order": "antiferromagnetic", "kind_of_order_is_decided_in_this_method": true, "net_moment_μB_per_formula_unit": 0.0, "site_moments_μB": {"Mn1": [2.28, -2.28], "Mn2": [2.27, -2.27], "C1": [0.14, -0.14], "C2": [0.14, -0.14]}, "list_of_orders": [{"order": "the ground state's order (spins opposed in none of the Mn1–Mn2 pairs at 2.70 Å, none of the Mn2–Mn2 pairs at 2.71 Å and all of the Mn1–Mn2 pairs at 4.31 Å)", "energy_meV_per_magnetic_atom": -10.9}, {"order": "parallel spins", "energy_meV_per_magnetic_atom": 0}, {"order": "spins opposed in 1/4 of the Mn1–Mn2 pairs at 2.70 Å, half of the Mn2–Mn2 pairs at 2.71 Å and 3/4 of the Mn1–Mn2 pairs at 4.31 Å", "energy_meV_per_magnetic_atom": 9.5}, {"order": "spins opposed in all of the Mn1–Mn2 pairs at 2.70 Å, none of the Mn2–Mn2 pairs at 2.71 Å and all of the Mn1–Mn2 pairs at 4.31 Å", "energy_meV_per_magnetic_atom": 24}]}, "structure": {"cell": {"a": 8.817, "b": 5.07, "c": 13.126, "beta": 102.96}, "sites": [["Ti", "8f", 0.0492, 0.0822, 0.9008], ["Mn", "8f", 0.1112, 0.4133, 0.0814], ["Mn", "8f", 0.2241, 0.4188, 0.4184], ["Al", "4e", 0, 0.5033, 0.25], ["Al", "8f", 0.2064, 0.122, 0.2505], ["C", "4c", 0.25, 0.25, 0], ["C", "8f", 0.0839, 0.2518, 0.5001]], "relaxed_in": "r²SCAN", "starting_structure": "a calculated one from the Open Quantum Materials Database"}, "ground_state": {"method": "r²SCAN", "program": "dft", "energy_above_hull_meV_per_atom": 120}, "notes_on_the_results": {"notes": ["By their coarse meshes of k-points, the list's energies can be several meV off.", "Spins are parallel out to 3.97 Å, and opposed in all of the Mn1–Mn2 pairs at 4.31 Å and in none of the Mn1–Mn1 pairs at 4.91 Å. The spins form (001) layers 2.1 to 4.3 Å apart, two up and two down.", "This is the lowest state found from 58 collinear starts. The list's distances and energies, per Mn, are from rougher runs with fewer k-points, on the structure relaxed from parallel spins. With the two compared states relaxed and with the full k-points, this state lies 12.8 meV per Mn below parallel spins. The list leaves out further states, from +10.1 up."]}}